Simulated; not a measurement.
{"formula": "Fr2RbAmF6", "space_group": "R-3m", "property": "refractive index and optical absorption", "method": {"name": "r²SCAN by independent particles, moved to HSE06's gap, without excitons, local fields, phonons or spin–orbit coupling", "program": "dft", "known_error": "We have no test on magnets, and in our tests on 54 other crystals with direct gaps over 1.2 eV, it missed the refractive index measured below the gap by 3% on average."}, "notes": ["Spin–orbit coupling, which is left out, splits a partly filled f shell, and may change the gap and this spectrum markedly.", "The onsets share the error of HSE06's gap. We have no test on such magnets, and in our tests on four magnetic dioxides of actinides HSE06 missed the measured gap by 0.3 eV on average.", "Coordinates of k are in the reciprocal axes of the conventional cell.", "The remaining notes are on the crystal's structure and ground state.", "Nearly all the compounds of Am and Fr from which the hull is built are copies of like elements' compounds, so a missing competing phase is likelier than usual.", "A partly filled 5f shell has several states in r²SCAN, and a calculation can end in one that is up to 0.1 eV per atom above the lowest, with another gap and another ranking of the magnetic orders. An order of the 5f electrons can distort a crystal far more here than it really does: in our tests it strained a cubic one by 3.5%. In our tests against measurement, r²SCAN bound trivalent americium too weakly, by about 0.8 eV for each Am atom, and tetravalent by 0.4. So it can make americium divalent where it really isn't.", "The ground state's moments on americium are the spins alone, without the orbital moments that spin–orbit coupling brings. In trivalent americium, the usual kind, the orbital moment cancels the spin, so americium may really have no moment.", "r²SCAN puts the filled 5f levels of americium too high and the empty ones too low, so the real gap may be much wider than r²SCAN's, as it was by 1.5 to 2 eV in our tests of three dioxides.", "With spin–orbit coupling a gap in r²SCAN is usually too narrow, so it needn't be nearer the real one than the gap without.", "r²SCAN can choose the wrong magnetic order, or give one to a crystal that really has none."], "caution": "Some of these results are doubtful; see the notes after them.", "structure": {"cell": {"a": 6.945, "c": 17.5}, "sites": [["Fr", "6c", 0, 0, 0.238], ["Rb", "3a", 0, 0, 0], ["Am", "3b", 0, 0, 0.5], ["F", "18h", 0.1598, 0.8402, 0.5694]], "relaxed_in": "r²SCAN", "starting_structure": "a guess, made by putting other elements into another crystal's structure, with its cell estimated from like compounds, by learned potentials and a fit to DFT's volumes"}, "values": {"refractive_index_at_long_wavelengths": 1.48, "electronic_permittivity": 2.2, "refractive_index_at_589_nm": 1.49, "birefringence_at_long_wavelengths": 0.006, "birefringence_at_589_nm": 0.006, "abbe_number": 89, "onset_of_direct_absorption_at_1_per_μm_eV": 3.76, "onset_above_band_gap_eV": 0.04, "onset_of_direct_absorption_at_10_per_μm_eV": 7.69, "direct_absorption_at_589_nm_per_μm": 0, "efficiency_of_an_ideal_solar_cell_0.5_μm_thick_by_direct_absorption_percent": 0.1}, "ground_state": {"method": "r²SCAN", "program": "dft", "energy_above_hull_meV_per_atom": 15, "magnetic_order": "ferromagnetic", "kind_of_order_is_decided_in_this_method": false}, "notes_on_the_results": {"notes": ["Every transition is moved up by 2.81 eV, which makes the least direct gap 3.75 eV, as in HSE06. The band gap in HSE06 is 3.72 eV, and without phonons nothing is absorbed between the two.", "The transition across r²SCAN's least direct gap, at the zone-boundary point k = (0, 0, 1.5), is forbidden or nearly so: its Kane energy 2|p|²/m is under 0.01 eV. No transition at that point up to 3.0 eV higher has a mean Kane energy of 1 eV.", "Up to 11 eV, the mean ε₂, smoothed by 0.1 eV, has peaks of 0.60 at 8.2 eV and 0.45 at 9.2 eV.", "The shift exceeds the gap that it corrects, so the strength of the absorption near the edge is uncertain. Where that absorption is strong, the index is uncertain too, even at long wavelengths. In a magnet one shift for all transitions is crude, and those within an ion's own shell, which colour many such crystals, are missing. With Am, spin–orbit coupling could lower the edge by anything from almost nothing to about 1.2 eV, and no value from this spectrum is corrected for that. If p, d or f levels of Am form a band edge, spin–orbit coupling mixes them, which can brighten a weak or forbidden transition, though not one that parity forbids. r²SCAN misplaces the f levels of Am, so the transitions from or to them are unreliable.", "The remaining notes are on the crystal's structure and ground state.", "The crystal's relaxation began in space group Fm-3m with 10 atoms in the primitive cell, and didn't keep that symmetry.", "The magnetic order is undecided, since the lowest states are too close to rank with confidence."]}, "run_times": {"this_property": ["HSE06 single point with band energies, 2 runs (10 atoms, 3×3×3 k-mesh, bands at 4 k-points, spin-polarised): 4.3 to 5.5 min each on 16 vCPUs (Intel Xeon).", "PBEsol+U single point, 2 runs (10 atoms, 16 k-points, spin-polarised): 12 to 16 s each on 4 vCPUs (Intel Xeon).", "PBEsol+U search for the lowest filling of the orbitals (10 atoms, 16 k-points, spin-polarised, light settings): 43 s on 4 vCPUs (Intel Xeon).", "r²SCAN single point with independent-particle optics, 2 runs (10 atoms, 196 k-points, spin-polarised): 75 s (1 k-point for the optics, 28 empty bands) and 20 min (58 empty bands, k·p interpolation between the k-points) on 4 vCPUs (Intel Xeon).", "Together these used 4.1 vCPU-hours."]}}